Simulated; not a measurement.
{"series": "A film of tetragonal (P4mm) BaTiO₃ (001), 13 cation planes thick, ending in BaO, at the polar bulk's lattice, between two like electrodes", "what_changes": "both electrodes", "about": "These values are gathered from the members' own records, and the series may have further members that aren't given here. A pair of members is compared in the methods that have both. The methods disagree on it if two put it in opposite orders, each by more than any stated margin, and it's otherwise too close to tell if one is within that margin. Signs are counted likewise. A percentage is null where the mean size is within the margin. Agreement between methods doesn't show that they're right.", "quantities": [{"quantity": "the electron barrier at the top electrode, with the polarisation pointing towards it, with HSE06's band edges, in eV", "methods_and_checks": ["Each is a shorted, periodic stack at 0 K, relaxed in r²SCAN+rVV10 in VASP from one domain, with interfaces that the learned potential PET-MAD proposed. The other methods are single points on that structure. The electrodes are strained onto the film, by amounts and in cells that can differ between members. An alloy is one ordered arrangement. A stack with an electrode of pure Fe, Co or Ni has collinear spin, and any other has no spin, even if it's magnetic. A barrier is the distance from the Fermi level to the film's band edge, extrapolated to its outermost cations along the straight line of the electrostatic potential at its middle's atoms, whose slope is the field. In a polar (001) fluorite that line is fitted with a tail from each face, which falls to 31% a plane, so its field is the one that the middle would have without the faces' distortions. The values with HSE06's edges are r²SCAN+rVV10's, moved by HSE06's shift of the edge in the film's bulk, so for one bulk their changes are r²SCAN+rVV10's own. These ideal interfaces miss our marks against measured ones, which are rough, oxidised and full of defects. Our 52 barriers with HSE06's edges are a mean of 0.6 eV (28%) off, counting three that we couldn't calculate as wholly wrong, and their changes between electrodes 0.47 eV (94%), with 71% of signs right. In GaN the Fermi level always came out too near the valence band, by up to 1.2 eV. In our own tests, HSE06 in the whole stack differed from its edges alone by a mean of 0.15 eV, and by up to 0.7 (25%). An electrode twice as thick moved two stacks' barriers by up to 0.07 eV (3%), and Quantum ESPRESSO matched VASP's PBEsol barriers to a mean of 0.01 eV (under 1%). Faces of nearly the same energy can have very different barriers, and the search can miss a lower one. Between HfO₂, Hf₀.₅Zr₀.₅O₂ and ZrO₂ on one electrode, beyond the usual shift between those films, 30% of the barriers differed by over 0.25 eV (14% of their mean), and the worst by 2.5 eV, which can reverse the change on switching. So such a difference may come from the face that was found, and not from the film or electrode."], "members": [{"member": "Pt(001)", "note": "Its cell has 16 Å², with an electrode strained by up to 1%.", "HSE06's edges on r²SCAN+rVV10's line-up": 1.41}, {"member": "RuO₂-ended SrRuO₃(001)", "note": "Its cell has 16 Å², with an electrode strained by up to 1%. It has doubts on spin and a band edge that may pin a lower method.", "HSE06's edges on r²SCAN+rVV10's line-up": 0.82}]}, {"quantity": "the electron barrier at the top electrode, with the polarisation pointing towards it, in eV", "methods_and_checks": ["Each is a shorted, periodic stack at 0 K, relaxed in r²SCAN+rVV10 in VASP from one domain, with interfaces that the learned potential PET-MAD proposed. The other methods are single points on that structure. The electrodes are strained onto the film, by amounts and in cells that can differ between members. An alloy is one ordered arrangement. A stack with an electrode of pure Fe, Co or Ni has collinear spin, and any other has no spin, even if it's magnetic. A barrier is the distance from the Fermi level to the film's band edge, extrapolated to its outermost cations along the straight line of the electrostatic potential at its middle's atoms, whose slope is the field. In a polar (001) fluorite that line is fitted with a tail from each face, which falls to 31% a plane, so its field is the one that the middle would have without the faces' distortions. These ideal interfaces miss our marks against measured ones, which are rough, oxidised and full of defects. Our 52 barriers with HSE06's edges are a mean of 0.6 eV (28%) off, counting three that we couldn't calculate as wholly wrong, and their changes between electrodes 0.47 eV (94%), with 71% of signs right. In GaN the Fermi level always came out too near the valence band, by up to 1.2 eV. In our own tests, HSE06 in the whole stack differed from its edges alone by a mean of 0.15 eV, and by up to 0.7 (25%). An electrode twice as thick moved two stacks' barriers by up to 0.07 eV (3%), and Quantum ESPRESSO matched VASP's PBEsol barriers to a mean of 0.01 eV (under 1%). Faces of nearly the same energy can have very different barriers, and the search can miss a lower one. Between HfO₂, Hf₀.₅Zr₀.₅O₂ and ZrO₂ on one electrode, beyond the usual shift between those films, 30% of the barriers differed by over 0.25 eV (14% of their mean), and the worst by 2.5 eV, which can reverse the change on switching. So such a difference may come from the face that was found, and not from the film or electrode."], "members": [{"member": "Pt(001)", "note": "Its cell has 16 Å², with an electrode strained by up to 1%.", "r²SCAN+rVV10": 1.02, "PBEsol": 0.84, "LDA": 0.75, "RPBE": 0.87, "TASK": 1.23}, {"member": "RuO₂-ended SrRuO₃(001)", "note": "Its cell has 16 Å², with an electrode strained by up to 1%. It has doubts on spin and a band edge that may pin a lower method.", "r²SCAN+rVV10": 0.43, "PBEsol": 0.19, "LDA": 0.15, "RPBE": 0.25, "TASK": 0.57}], "agreement": {"margin": 0.05, "all methods": {"on_each_member's_sign": {"agree": 2, "disagree": 0}, "on_each_pair's_order": {"agree": 1, "disagree": 0}}, "PBEsol against r²SCAN+rVV10": {"on_each_member's_sign": {"agree": 2, "disagree": 0}, "on_each_pair's_order": {"agree": 1, "disagree": 0}, "mean_difference": -0.21, "mean_absolute_difference_as_percent_of_the_mean_size": 29.0, "mean_absolute_difference_in_changes_between_members_as_percent_of_their_mean_size": 10.2}, "LDA against r²SCAN+rVV10": {"on_each_member's_sign": {"agree": 2, "disagree": 0}, "on_each_pair's_order": {"agree": 1, "disagree": 0}, "mean_difference": -0.275, "mean_absolute_difference_as_percent_of_the_mean_size": 37.9, "mean_absolute_difference_in_changes_between_members_as_percent_of_their_mean_size": 1.7}, "RPBE against r²SCAN+rVV10": {"on_each_member's_sign": {"agree": 2, "disagree": 0}, "on_each_pair's_order": {"agree": 1, "disagree": 0}, "mean_difference": -0.165, "mean_absolute_difference_as_percent_of_the_mean_size": 22.8, "mean_absolute_difference_in_changes_between_members_as_percent_of_their_mean_size": 5.1}, "TASK against r²SCAN+rVV10": {"on_each_member's_sign": {"agree": 2, "disagree": 0}, "on_each_pair's_order": {"agree": 1, "disagree": 0}, "mean_difference": 0.175, "mean_absolute_difference_as_percent_of_the_mean_size": 24.1, "mean_absolute_difference_in_changes_between_members_as_percent_of_their_mean_size": 11.9}}}, {"quantity": "the electron barrier at the top electrode, with the polarisation pointing away from it, with HSE06's band edges, in eV", "methods_and_checks": ["Each is a shorted, periodic stack at 0 K, relaxed in r²SCAN+rVV10 in VASP from one domain, with interfaces that the learned potential PET-MAD proposed. The other methods are single points on that structure. The electrodes are strained onto the film, by amounts and in cells that can differ between members. An alloy is one ordered arrangement. A stack with an electrode of pure Fe, Co or Ni has collinear spin, and any other has no spin, even if it's magnetic. A barrier is the distance from the Fermi level to the film's band edge, extrapolated to its outermost cations along the straight line of the electrostatic potential at its middle's atoms, whose slope is the field. In a polar (001) fluorite that line is fitted with a tail from each face, which falls to 31% a plane, so its field is the one that the middle would have without the faces' distortions. The values with HSE06's edges are r²SCAN+rVV10's, moved by HSE06's shift of the edge in the film's bulk, so for one bulk their changes are r²SCAN+rVV10's own. These ideal interfaces miss our marks against measured ones, which are rough, oxidised and full of defects. Our 52 barriers with HSE06's edges are a mean of 0.6 eV (28%) off, counting three that we couldn't calculate as wholly wrong, and their changes between electrodes 0.47 eV (94%), with 71% of signs right. In GaN the Fermi level always came out too near the valence band, by up to 1.2 eV. In our own tests, HSE06 in the whole stack differed from its edges alone by a mean of 0.15 eV, and by up to 0.7 (25%). An electrode twice as thick moved two stacks' barriers by up to 0.07 eV (3%), and Quantum ESPRESSO matched VASP's PBEsol barriers to a mean of 0.01 eV (under 1%). Faces of nearly the same energy can have very different barriers, and the search can miss a lower one. Between HfO₂, Hf₀.₅Zr₀.₅O₂ and ZrO₂ on one electrode, beyond the usual shift between those films, 30% of the barriers differed by over 0.25 eV (14% of their mean), and the worst by 2.5 eV, which can reverse the change on switching. So such a difference may come from the face that was found, and not from the film or electrode."], "members": [{"member": "Pt(001)", "note": "Its cell has 16 Å², with an electrode strained by up to 1%.", "HSE06's edges on r²SCAN+rVV10's line-up": 0.98}, {"member": "RuO₂-ended SrRuO₃(001)", "note": "Its cell has 16 Å², with an electrode strained by up to 1%. It has doubts on spin and a band edge that may pin a lower method.", "HSE06's edges on r²SCAN+rVV10's line-up": 1.37}]}, {"quantity": "the electron barrier at the top electrode, with the polarisation pointing away from it, in eV", "methods_and_checks": ["Each is a shorted, periodic stack at 0 K, relaxed in r²SCAN+rVV10 in VASP from one domain, with interfaces that the learned potential PET-MAD proposed. The other methods are single points on that structure. The electrodes are strained onto the film, by amounts and in cells that can differ between members. An alloy is one ordered arrangement. A stack with an electrode of pure Fe, Co or Ni has collinear spin, and any other has no spin, even if it's magnetic. A barrier is the distance from the Fermi level to the film's band edge, extrapolated to its outermost cations along the straight line of the electrostatic potential at its middle's atoms, whose slope is the field. In a polar (001) fluorite that line is fitted with a tail from each face, which falls to 31% a plane, so its field is the one that the middle would have without the faces' distortions. These ideal interfaces miss our marks against measured ones, which are rough, oxidised and full of defects. Our 52 barriers with HSE06's edges are a mean of 0.6 eV (28%) off, counting three that we couldn't calculate as wholly wrong, and their changes between electrodes 0.47 eV (94%), with 71% of signs right. In GaN the Fermi level always came out too near the valence band, by up to 1.2 eV. In our own tests, HSE06 in the whole stack differed from its edges alone by a mean of 0.15 eV, and by up to 0.7 (25%). An electrode twice as thick moved two stacks' barriers by up to 0.07 eV (3%), and Quantum ESPRESSO matched VASP's PBEsol barriers to a mean of 0.01 eV (under 1%). Faces of nearly the same energy can have very different barriers, and the search can miss a lower one. Between HfO₂, Hf₀.₅Zr₀.₅O₂ and ZrO₂ on one electrode, beyond the usual shift between those films, 30% of the barriers differed by over 0.25 eV (14% of their mean), and the worst by 2.5 eV, which can reverse the change on switching. So such a difference may come from the face that was found, and not from the film or electrode."], "members": [{"member": "Pt(001)", "note": "Its cell has 16 Å², with an electrode strained by up to 1%.", "r²SCAN+rVV10": 0.59, "PBEsol": 0.46, "LDA": 0.42, "RPBE": 0.5, "TASK": 0.76}, {"member": "RuO₂-ended SrRuO₃(001)", "note": "Its cell has 16 Å², with an electrode strained by up to 1%. It has doubts on spin and a band edge that may pin a lower method.", "r²SCAN+rVV10": 0.98, "PBEsol": 0.69, "LDA": 0.65, "RPBE": 0.77, "TASK": 1.17}], "agreement": {"margin": 0.05, "all methods": {"on_each_member's_sign": {"agree": 2, "disagree": 0}, "on_each_pair's_order": {"agree": 1, "disagree": 0}}, "PBEsol against r²SCAN+rVV10": {"on_each_member's_sign": {"agree": 2, "disagree": 0}, "on_each_pair's_order": {"agree": 1, "disagree": 0}, "mean_difference": -0.21, "mean_absolute_difference_as_percent_of_the_mean_size": 26.8, "mean_absolute_difference_in_changes_between_members_as_percent_of_their_mean_size": 41.0}, "LDA against r²SCAN+rVV10": {"on_each_member's_sign": {"agree": 2, "disagree": 0}, "on_each_pair's_order": {"agree": 1, "disagree": 0}, "mean_difference": -0.25, "mean_absolute_difference_as_percent_of_the_mean_size": 31.8, "mean_absolute_difference_in_changes_between_members_as_percent_of_their_mean_size": 41.0}, "RPBE against r²SCAN+rVV10": {"on_each_member's_sign": {"agree": 2, "disagree": 0}, "on_each_pair's_order": {"agree": 1, "disagree": 0}, "mean_difference": -0.15, "mean_absolute_difference_as_percent_of_the_mean_size": 19.1, "mean_absolute_difference_in_changes_between_members_as_percent_of_their_mean_size": 30.8}, "TASK against r²SCAN+rVV10": {"on_each_member's_sign": {"agree": 2, "disagree": 0}, "on_each_pair's_order": {"agree": 1, "disagree": 0}, "mean_difference": 0.18, "mean_absolute_difference_as_percent_of_the_mean_size": 22.9, "mean_absolute_difference_in_changes_between_members_as_percent_of_their_mean_size": 5.1}}}, {"quantity": "the upward polarisation in the film's middle, as a share of the bulk's at the same strain, after relaxing from the upward state", "methods_and_checks": ["Each is a shorted, periodic stack at 0 K, relaxed in r²SCAN+rVV10 in VASP from one domain, with interfaces that the learned potential PET-MAD proposed. The other methods are single points on that structure. The electrodes are strained onto the film, by amounts and in cells that can differ between members. An alloy is one ordered arrangement. A stack with an electrode of pure Fe, Co or Ni has collinear spin, and any other has no spin, even if it's magnetic. The barriers' changes on switching also miss our mark. Eight are a mean of 0.7 eV (130%) from measured ones, which is worse than guessing no change. SrRuO₃'s screening length on BaTiO₃ is 2.1 and 3.4 times two measured ones. An electrode twice as thick moved two stacks' changes by 0.05 eV (14 and 10%). Faces of nearly the same energy can have very different barriers, and the search can miss a lower one. Between HfO₂, Hf₀.₅Zr₀.₅O₂ and ZrO₂ on one electrode, beyond the usual shift between those films, 30% of the barriers differed by over 0.25 eV (14% of their mean), and the worst by 2.5 eV, which can reverse the change on switching. So such a difference may come from the face that was found, and not from the film or electrode."], "members": [{"member": "Pt(001)", "note": "Its cell has 16 Å², with an electrode strained by up to 1%.", "r²SCAN+rVV10": 1.14}, {"member": "RuO₂-ended SrRuO₃(001)", "note": "Its cell has 16 Å², with an electrode strained by up to 1%. It has doubts on spin and a band edge that may pin a lower method.", "r²SCAN+rVV10": 0.43}]}, {"quantity": "the top electrode's electron barrier with the polarisation pointing away from it, less that with it pointing towards it, in eV", "methods_and_checks": ["Each is a shorted, periodic stack at 0 K, relaxed in r²SCAN+rVV10 in VASP from one domain, with interfaces that the learned potential PET-MAD proposed. The other methods are single points on that structure. The electrodes are strained onto the film, by amounts and in cells that can differ between members. An alloy is one ordered arrangement. A stack with an electrode of pure Fe, Co or Ni has collinear spin, and any other has no spin, even if it's magnetic. A barrier is the distance from the Fermi level to the film's band edge, extrapolated to its outermost cations along the straight line of the electrostatic potential at its middle's atoms, whose slope is the field. In a polar (001) fluorite that line is fitted with a tail from each face, which falls to 31% a plane, so its field is the one that the middle would have without the faces' distortions. A cubic electrode on a perovskite starts from one registry in both polarities, and otherwise each polarity has its own lowest interfaces. A change in their bonding can outweigh the imperfect screening, and reverse the sign. The barriers' changes on switching also miss our mark. Eight are a mean of 0.7 eV (130%) from measured ones, which is worse than guessing no change. SrRuO₃'s screening length on BaTiO₃ is 2.1 and 3.4 times two measured ones. An electrode twice as thick moved two stacks' changes by 0.05 eV (14 and 10%). Faces of nearly the same energy can have very different barriers, and the search can miss a lower one. Between HfO₂, Hf₀.₅Zr₀.₅O₂ and ZrO₂ on one electrode, beyond the usual shift between those films, 30% of the barriers differed by over 0.25 eV (14% of their mean), and the worst by 2.5 eV, which can reverse the change on switching. So such a difference may come from the face that was found, and not from the film or electrode."], "members": [{"member": "Pt(001)", "note": "Its cell has 16 Å², with an electrode strained by up to 1%.", "r²SCAN+rVV10": -0.43, "PBEsol": -0.38, "LDA": -0.34, "RPBE": -0.38, "TASK": -0.48}, {"member": "RuO₂-ended SrRuO₃(001)", "note": "Its cell has 16 Å², with an electrode strained by up to 1%. It has doubts on spin and a band edge that may pin a lower method.", "r²SCAN+rVV10": 0.55, "PBEsol": 0.49, "LDA": 0.5, "RPBE": 0.52, "TASK": 0.61}], "agreement": {"margin": 0.05, "all methods": {"on_each_member's_sign": {"agree": 2, "disagree": 0}, "on_each_pair's_order": {"agree": 1, "disagree": 0}}, "PBEsol against r²SCAN+rVV10": {"on_each_member's_sign": {"agree": 2, "disagree": 0}, "on_each_pair's_order": {"agree": 1, "disagree": 0}, "mean_difference": -0.005, "mean_absolute_difference_as_percent_of_the_mean_size": 11.2, "mean_absolute_difference_in_changes_between_members_as_percent_of_their_mean_size": 11.2}, "LDA against r²SCAN+rVV10": {"on_each_member's_sign": {"agree": 2, "disagree": 0}, "on_each_pair's_order": {"agree": 1, "disagree": 0}, "mean_difference": 0.02, "mean_absolute_difference_as_percent_of_the_mean_size": 14.3, "mean_absolute_difference_in_changes_between_members_as_percent_of_their_mean_size": 14.3}, "RPBE against r²SCAN+rVV10": {"on_each_member's_sign": {"agree": 2, "disagree": 0}, "on_each_pair's_order": {"agree": 1, "disagree": 0}, "mean_difference": 0.01, "mean_absolute_difference_as_percent_of_the_mean_size": 8.2, "mean_absolute_difference_in_changes_between_members_as_percent_of_their_mean_size": 8.2}, "TASK against r²SCAN+rVV10": {"on_each_member's_sign": {"agree": 2, "disagree": 0}, "on_each_pair's_order": {"agree": 1, "disagree": 0}, "mean_difference": 0.005, "mean_absolute_difference_as_percent_of_the_mean_size": 11.2, "mean_absolute_difference_in_changes_between_members_as_percent_of_their_mean_size": 11.2}}}, {"quantity": "the top electrode's effective screening length, in Å", "methods_and_checks": ["Each is a shorted, periodic stack at 0 K, relaxed in r²SCAN+rVV10 in VASP from one domain, with interfaces that the learned potential PET-MAD proposed. The other methods are single points on that structure. The electrodes are strained onto the film, by amounts and in cells that can differ between members. An alloy is one ordered arrangement. A stack with an electrode of pure Fe, Co or Ni has collinear spin, and any other has no spin, even if it's magnetic. A barrier is the distance from the Fermi level to the film's band edge, extrapolated to its outermost cations along the straight line of the electrostatic potential at its middle's atoms, whose slope is the field. In a polar (001) fluorite that line is fitted with a tail from each face, which falls to 31% a plane, so its field is the one that the middle would have without the faces' distortions. The effective screening length is ε₀ times the barrier's change on switching, over the displacement field's. A cubic electrode on a perovskite starts from one registry in both polarities, and otherwise each polarity has its own lowest interfaces. A change in their bonding can outweigh the imperfect screening, and reverse the sign. The barriers' changes on switching also miss our mark. Eight are a mean of 0.7 eV (130%) from measured ones, which is worse than guessing no change. SrRuO₃'s screening length on BaTiO₃ is 2.1 and 3.4 times two measured ones. An electrode twice as thick moved two stacks' changes by 0.05 eV (14 and 10%). Faces of nearly the same energy can have very different barriers, and the search can miss a lower one. Between HfO₂, Hf₀.₅Zr₀.₅O₂ and ZrO₂ on one electrode, beyond the usual shift between those films, 30% of the barriers differed by over 0.25 eV (14% of their mean), and the worst by 2.5 eV, which can reverse the change on switching. So such a difference may come from the face that was found, and not from the film or electrode."], "members": [{"member": "Pt(001)", "note": "Its cell has 16 Å², with an electrode strained by up to 1%.", "r²SCAN+rVV10": -0.048}, {"member": "RuO₂-ended SrRuO₃(001)", "note": "Its cell has 16 Å², with an electrode strained by up to 1%. It has doubts on spin and a band edge that may pin a lower method.", "r²SCAN+rVV10": 0.178}]}, {"quantity": "the field along the polarisation, in MV/cm", "methods_and_checks": ["Each is a shorted, periodic stack at 0 K, relaxed in r²SCAN+rVV10 in VASP from one domain, with interfaces that the learned potential PET-MAD proposed. The other methods are single points on that structure. The electrodes are strained onto the film, by amounts and in cells that can differ between members. An alloy is one ordered arrangement. A stack with an electrode of pure Fe, Co or Ni has collinear spin, and any other has no spin, even if it's magnetic. A barrier is the distance from the Fermi level to the film's band edge, extrapolated to its outermost cations along the straight line of the electrostatic potential at its middle's atoms, whose slope is the field. In a polar (001) fluorite that line is fitted with a tail from each face, which falls to 31% a plane, so its field is the one that the middle would have without the faces' distortions. A cubic electrode on a perovskite starts from one registry in both polarities, and otherwise each polarity has its own lowest interfaces. A change in their bonding can outweigh the imperfect screening, and reverse the sign. The barriers' changes on switching also miss our mark. Eight are a mean of 0.7 eV (130%) from measured ones, which is worse than guessing no change. SrRuO₃'s screening length on BaTiO₃ is 2.1 and 3.4 times two measured ones. An electrode twice as thick moved two stacks' changes by 0.05 eV (14 and 10%). Faces of nearly the same energy can have very different barriers, and the search can miss a lower one. Between HfO₂, Hf₀.₅Zr₀.₅O₂ and ZrO₂ on one electrode, beyond the usual shift between those films, 30% of the barriers differed by over 0.25 eV (14% of their mean), and the worst by 2.5 eV, which can reverse the change on switching. So such a difference may come from the face that was found, and not from the film or electrode."], "members": [{"member": "Pt(001)", "note": "Its cell has 16 Å², with an electrode strained by up to 1%.", "r²SCAN+rVV10": 1.77, "PBEsol": 1.54, "LDA": 1.38, "RPBE": 1.54, "TASK": 1.96}, {"member": "RuO₂-ended SrRuO₃(001)", "note": "Its cell has 16 Å², with an electrode strained by up to 1%. It has doubts on spin and a band edge that may pin a lower method.", "r²SCAN+rVV10": -2.27, "PBEsol": -2.05, "LDA": -2.09, "RPBE": -2.16, "TASK": -2.52}], "agreement": {"margin": 0.3, "all methods": {"on_each_member's_sign": {"agree": 2, "disagree": 0}, "on_each_pair's_order": {"agree": 1, "disagree": 0}}, "PBEsol against r²SCAN+rVV10": {"on_each_member's_sign": {"agree": 2, "disagree": 0}, "on_each_pair's_order": {"agree": 1, "disagree": 0}, "mean_difference": -0.005, "mean_absolute_difference_as_percent_of_the_mean_size": 11.1, "mean_absolute_difference_in_changes_between_members_as_percent_of_their_mean_size": 11.1}, "LDA against r²SCAN+rVV10": {"on_each_member's_sign": {"agree": 2, "disagree": 0}, "on_each_pair's_order": {"agree": 1, "disagree": 0}, "mean_difference": -0.105, "mean_absolute_difference_as_percent_of_the_mean_size": 14.1, "mean_absolute_difference_in_changes_between_members_as_percent_of_their_mean_size": 14.1}, "RPBE against r²SCAN+rVV10": {"on_each_member's_sign": {"agree": 2, "disagree": 0}, "on_each_pair's_order": {"agree": 1, "disagree": 0}, "mean_difference": -0.06, "mean_absolute_difference_as_percent_of_the_mean_size": 8.4, "mean_absolute_difference_in_changes_between_members_as_percent_of_their_mean_size": 8.4}, "TASK against r²SCAN+rVV10": {"on_each_member's_sign": {"agree": 2, "disagree": 0}, "on_each_pair's_order": {"agree": 1, "disagree": 0}, "mean_difference": -0.03, "mean_absolute_difference_as_percent_of_the_mean_size": 10.9, "mean_absolute_difference_in_changes_between_members_as_percent_of_their_mean_size": 10.9}}}]}